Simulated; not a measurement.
{"formula": "OsAsTe", "space_group": "P2_1/c", "property": "electric field gradients and quadrupole couplings", "method": {"name": "r²SCAN", "program": "dft", "known_error": "These runs use's own PAW data, which differ from the ground state's."}, "notes": ["The gradients are for atoms at rest. Vzz is the tensor's principal value of largest size. A coupling is the size of eQVzz/h, for the isotope's tabulated quadrupole moment Q (Stone, IAEA, INDC(NDS)-0833, 2021).", "Spin–orbit coupling is left out, which can move the gradients at and beside Os and Te. In our tests it moved some heavy elements' by next to nothing, and Bi's in Bi₂Se₃ by over half.", "We haven't compared a gradient at Os with measurement, so the known error doesn't cover it.", "The remaining notes are on the crystal's structure and ground state.", "The gap in r²SCAN is typically 20 to 30% too narrow, by our tests."], "caution": "Some of these results are doubtful; see the notes after them.", "structure": {"cell": {"a": 6.402, "b": 6.333, "c": 6.458, "beta": 112.91}, "sites": [["Os", "4e", 0.2154, 0.0088, 0.2042], ["As", "4e", 0.1463, 0.1441, 0.8295], ["Te", "4e", 0.3448, 0.6242, 0.131]], "relaxed_in": "r²SCAN", "starting_structure": "a calculated one from the Open Quantum Materials Database"}, "values": {"sites": {"Os": {"Vzz_1e21_V_per_m2": 11.6, "asymmetry": 0.69, "Vzz_axis": "at 49° to its shortest bond (to As)", "isotope": "189Os", "quadrupole_coupling_size_MHz": 242, "highest_NQR_line_MHz": 130}, "As": {"Vzz_1e21_V_per_m2": 18.3, "asymmetry": 0.99, "isotope": "75As", "quadrupole_coupling_size_MHz": 137, "highest_NQR_line_MHz": 79.1}, "Te": {"Vzz_1e21_V_per_m2": 11.5, "asymmetry": 0.4}}}, "ground_state": {"method": "r²SCAN", "program": "dft", "energy_above_hull_meV_per_atom": 0, "magnetic_order": "none"}, "notes_on_the_results": {"notes": ["By Löwdin's projections in the DFT code, Os's d orbitals hold 7.24 electrons, and dxy + dx²−y² − (dxz + dyz)/2 − dz² is +0.11, with z along the axis of Vzz. These counts move charge from anions to cations, so they compare only between sites with like neighbours, and to about 0.03 electron. A positive imbalance makes Vzz more positive, but uneven p orbitals, which aren't counted, often outweigh it.", "Where the asymmetry is near 1, Vzz's sign and axis say little."]}, "run_times": {"this_property": ["r²SCAN single point with electric field gradients (12 atoms, 180 k-points): 46 s on 4 vCPUs (Intel Xeon).", "r²SCAN single point (12 atoms, 180 k-points): 48 s on 4 vCPUs (Intel Xeon).", "Together these used 6.3 vCPU-minutes."]}}